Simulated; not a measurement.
{"formula": "LiSrAlF6", "space_group": "P2_1/c", "property": "elastic stiffness", "method": {"name": "r²SCAN, from the stresses under strains of about 1% with the atoms relaxed, at 0 K", "program": "dft", "known_error": "In our tests of r²SCAN on semiconductors and insulators without moments, the bulk modulus was typically 6% from the measured one (167 crystals), and the shear modulus 4%, mostly too high (57)."}, "notes": ["The constants are the independent ones, in Voigt's notation, with x along a and y in the plane of a and b.", "The first three moduli are a polycrystal's, as Hill's means of Reuss's and Voigt's bounds, and they give the sound speeds and the Debye temperature. The hydrostatic bulk modulus is a single crystal's, in the limit of zero pressure. The minimum conductivity is Cahill's estimate of what vibrations alone would carry in the same solid fully disordered, at high temperature, and isn't the crystal's.", "An elastically stable crystal can still have unstable vibrations.", "The remaining notes are on the crystal's structure and ground state.", "The gap of a halide in r²SCAN is typically 25 to 35% too narrow, by our tests."], "caution": "Some of these results are doubtful; see the notes after them.", "structure": {"cell": {"a": 5.032, "b": 10.172, "c": 8.38, "beta": 90.72}, "sites": [["Li", "4e", 0.2418, 0.0743, 0.1646], ["Sr", "4e", 0.1752, 0.6802, 0.0254], ["Al", "4e", 0.2668, 0.0986, 0.761], ["F", "4e", 0.0338, 0.5155, 0.8177], ["F", "4e", 0.0967, 0.2426, 0.2292], ["F", "4e", 0.1332, 0.1061, 0.9564], ["F", "4e", 0.3626, 0.1115, 0.5545], ["F", "4e", 0.3979, 0.5664, 0.2824], ["F", "4e", 0.4251, 0.6645, 0.6765]], "relaxed_in": "r²SCAN", "starting_structure": "a calculated one from the Materials Project"}, "values": {"bulk_modulus_GPa": 46.3, "shear_modulus_GPa": 22.9, "young_modulus_GPa": 59.0, "poisson_ratio": 0.29, "elastically_stable": true, "elastic_constants_GPa": {"C11": 106, "C12": 43.3, "C13": 58.3, "C22": 46.8, "C23": 23.7, "C33": 83.2, "C44": 32.6, "C55": 30.7, "C66": 32.8, "C15": -2.2, "C25": -3.0, "C35": 18.7, "C46": 8.9}, "density_g_per_cm3": 3.65, "hydrostatic_bulk_modulus_GPa": 38.5, "bulk_modulus_bounds_GPa": [38.5, 54.1], "shear_modulus_bounds_GPa": [19.2, 26.6], "universal_anisotropy_index": 2.3, "bulk_over_shear_modulus": 2.02, "young_moduli_along_x_y_z_GPa": [43.6, 28.9, 38.2], "linear_compressibilities_along_x_y_z_per_TPa": [-4.75, 20.0, 10.8], "longitudinal_sound_speed_km_per_s": 4.59, "transverse_sound_speed_km_per_s": 2.51, "mean_sound_speed_km_per_s": 2.79, "debye_temperature_K": 364, "minimum_lattice_thermal_conductivity_W_per_m_K": 1.0}, "measured": ["Measured on LiSrAlF6 (trigonal, P-31c): Young's modulus 109 GPa (300 K).", "Measured on LiSrAlF6 (trigonal, P-31c): density 3.45 g/cm³ (300 K)."], "ground_state": {"method": "r²SCAN", "program": "dft", "energy_above_hull_meV_per_atom": 10, "magnetic_order": "none"}, "notes_on_the_results": {"notes": ["The crystal is so anisotropic that its polycrystal's moduli are only a rough guide.", "The remaining notes are on the crystal's structure and ground state.", "The crystal lies 10 meV per atom above another structure of this formula, one from the Materials Project in space group P-31c."]}, "run_times": {"this_property": ["r²SCAN relaxation in a fixed cell for the elastic constants, 9 runs (36 atoms, 54 k-points): from 24 s (4 steps) to 77 s (6 steps) on 16 vCPUs (Intel Xeon), summing to 7.1 min."]}}